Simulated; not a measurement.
{"material": "A free film of polar orthorhombic (Pca2₁) HfO2 with (101) faces, 8 layers of cations thick, at -3% biaxial strain, bare", "series": ["A free film of polar orthorhombic (Pca2₁) HfO2 with (101) faces, 8 layers of cations thick, bare. What changes is the strain.", "A free film of HfO2 with faces that come from the fluorite cube's {110}, 8 layers of cations thick, at -3% biaxial strain, bare. What changes is the phase and its face.", "A free film of a compound in the phase polar orthorhombic (Pca2₁) with (101) faces, 8 layers of cations thick, at -3% biaxial strain, bare. What changes is the compound.", "A free film of polar orthorhombic (Pca2₁) HfO2 with (101) faces, 8 layers of cations thick, at -3% biaxial strain. What changes is what cancels the polarisation's bound charge."], "method": "Plane-wave PAW DFT in VASP 6.6.1, with static nuclei and a 600 eV cutoff, on a neutral periodic film of Hf16O32 with 14 Å of vacuum and a dipole correction. It was cut from the crystal's r²SCAN+rVV10 structure (indexed on a cell of 5.225, 5.015 and 5.038 Å at 90.0°, 90.0° and 90.0°), with a face of 4.864 × 7.040 Å at 90.0°. Energies are on a 2×1 k-mesh that is shifted off Γ. Levels are on a 2×2 one with Γ, which can miss a band's edge, and so are HSE06's energies, as differences from r²SCAN+rVV10's. One-shot HSE06 is HSE06's energy and levels on r²SCAN+rVV10's orbitals, without self-consistency. There is no vibrational energy, substrate or electrode. The learned potential PET-MAD, with an electrostatic term of ours, relaxed 454 arrangements of a face on 1 cut between the layers of cations, with the inside held, and then 30 whole films. It also relaxed 31 starts made from the forms that like films take at another thickness or strain, in a smaller cell or in a like compound. This film comes from such a start. With steps from PET-MAD, r²SCAN+rVV10 relaxed 9 structures, and this is the lowest that keeps the phase. The others ended -0.97, -0.97, -0.97, -0.97, -0.98, -0.99, -1.00 and -1.03 eV from it. One that only DFT keeps may have little or no barrier against leaving its phase. No larger cell was searched, and no other phase unless this film or a like one fell into it. Every atom was free, with no symmetry. The other functionals' values are single points on that structure and on its crystal's. By our own marks, a film keeps its phase if at most a twentieth of its middle layers' bonds break, as few are new, and as vectors they lie within 0.35 Å of the crystal's on average. A bond that moves by over 1.2 Å counts as broken.", "known_errors": ["r²SCAN+rVV10's bare surface energies, as means over Wulff shapes, against 17 measured on oxides, nearly all by calorimetry on powders: 28% off on average (our mark is 25%), and 7 are too large in size; the changes between them are 79% off (mark 50%), and 37 of 49 go the right way. This missed our marks. The measurements disagree too: monoclinic ZrO2 has 3.45 J/m² by its heat of solution (Radha et al., 2009), and 1.93 by that of adsorbing water (Drazin and Castro, 2015).", "r²SCAN+rVV10's shifts of the outer atoms, against 18 from diffraction on TiO2, Al2O3, MgO and ZnO: 64% off on average (our mark is 40%), and 12 are too large in size; 16 of 18 have the right sign. This missed our marks.", "The crystals' ionisation energies in HSE06, one-shot or self-consistent, against 9 from photoemission on oxides and GaN: 7% off on average (our mark is 10%), and 3 are too large in size; the changes between them are 71% off (mark 50%), and 24 of 27 go the right way. This missed our marks.", "A search with twice the effort, from another seed, found a lower form, by over 0.02 J/m², in 0 of 40 bare films that keep their phase. The largest gain was 0.00 J/m², or 0% of their mean surface energy.", "The records give the forms so found, but a film with no such start may have missed as much.", "In PBEsol, Quantum ESPRESSO's energies for each area differ from VASP's by 1.1% on average, in 82 of our bare films.", "On average over the 348 of our bare HfO2 films that had both, one-shot HSE06 differs from self-consistent HSE06 by 0.3% in the energy for each area, +0.05 eV (+0.6%) in the ionisation energy and +0.13 eV (+2.5%) in the gap.", "Another code, our DFT code, with its own PAW files, puts the polar, antipolar and tetragonal crystals' r²SCAN+rVV10 energies over the monoclinic's within 2.1 meV per cation of VASP's, and within 3.5%."], "doubts": ["Some of these results are doubtful; see the notes after them."], "thickness_at_the_crystal's_density_nm": 1.49, "r²SCAN+rVV10_phase": "Of the 81 bonds that its middle has as cut, it has broken 2, and it has made 1 new. As vectors they lie 0.29 Å from the crystal's. The coordination there is 6.4. So it keeps its phase. It is only metastable, as another film that was found lies 1.03 eV a cell (64 meV per cation) lower in r²SCAN+rVV10, at the same lattice. Of the 81 bonds that that one's middle has as cut, it has broken 6, and it has made 2 new. As vectors they lie 0.58 Å from the crystal's. The coordination there is 6.3. So it has left its phase, as it was cut. Of the compound's crystals that we calculated, each turned and strained to fit, the nearest to its middle is monoclinic (P2₁/c), with the atoms a root-mean-square 0.24 Å off, and the next is non-polar orthorhombic (Pbcn), at 0.30 Å. That is no close fit.", "energies": {"about": "The film's energy over that of its crystal under the same strain, for the area of its two faces, so it's their mean.", "excess_energy_J_per_m2": {"r²SCAN+rVV10": 2.426, "r²SCAN": 2.13, "PBEsol": 2.01, "LDA": 2.311, "one-shot HSE06": 1.969, "HSE06": 1.96, "spread_as_percent_of_the_main_value": 19}, "the_compound's_usual_phase": "monoclinic (P2₁/c)", "the_film's_energy_over_that_phase's_crystal_meV_per_cation": {"r²SCAN+rVV10": 776.7, "r²SCAN": 726.7, "PBEsol": 677.3, "LDA": 708.9, "one-shot HSE06": 685.9, "HSE06": 683.9}, "its_own_crystal's_part_of_that_meV_per_cation": {"r²SCAN+rVV10": 128.6, "r²SCAN": 157.5, "PBEsol": 140.3, "LDA": 91.5, "one-shot HSE06": 159.9, "HSE06": 160.3}}, "r²SCAN+rVV10_stress": {"about": "The film's stress beyond its crystal's, as the mean of its two faces. It's positive where a face would shrink, and x is along the cell's first axis.", "excess_stress_N_per_m": {"xx": -1.06, "yy": 8.79, "xy": 0.32}, "the_crystal's_own_GPa": {"xx": -14.29, "yy": -13.89, "xy": 0.06}}, "r²SCAN+rVV10_polarisation": {"the_crystal's_bound_charge_by_formal_charges": "0.97 e on each face of the cell (46 μC/cm²), positive on the bottom", "cations'_mean_shift_against_the_anions_along_x_y_and_the_normal_A": {"in_the_crystal": [0.0, -0.204, -0.227], "in_the_film's_middle": [0.013, -0.164, -0.065]}, "about_that_shift": "The film's is the crystal's, plus the mean change in each middle cation's offset from the centre of the 8 anions that are its nearest in the unstrained crystal.", "that_shift_in_the_middle_along_the_crystal's_as_percent_of_it": 52}, "levels_eV": {"the_top's_vacuum_over_the_bottom's": {"r²SCAN+rVV10": 2.49, "r²SCAN": 2.49, "PBEsol": 2.26, "LDA": 2.25, "HSE06": 2.62}, "about_the_edges": "Against the vacuum beside each face. The film's own edges are its last filled and first empty levels, wherever in the film they lie. The crystal's edges are those of the bulk, placed by the mean potential at the middle layers' cations, so they leave out surface states and confinement.", "the_film's_own_edges": {"r²SCAN+rVV10": {"top": {"ionisation_energy": 6.28, "electron_affinity": 4.2}, "bottom": {"ionisation_energy": 3.79, "electron_affinity": 1.71}, "gap": 2.08}, "one-shot HSE06": {"top": {"ionisation_energy": 7.04, "electron_affinity": 3.9}, "bottom": {"ionisation_energy": 4.55, "electron_affinity": 1.41}, "gap": 3.14}, "HSE06": {"top": {"ionisation_energy": 6.99, "electron_affinity": 4.08}, "bottom": {"ionisation_energy": 4.38, "electron_affinity": 1.47}, "gap": 2.91}}, "the_crystal's_edges": {"r²SCAN+rVV10": {"top": {"ionisation_energy": 8.04, "electron_affinity": 3.1}, "bottom": {"ionisation_energy": 5.55, "electron_affinity": 0.61}, "gap": 4.95}, "one-shot HSE06": {"top": {"ionisation_energy": 8.79, "electron_affinity": 2.62}, "bottom": {"ionisation_energy": 6.3, "electron_affinity": 0.13}, "gap": 6.16}, "HSE06": {"top": {"ionisation_energy": 8.81, "electron_affinity": 2.72}, "bottom": {"ionisation_energy": 6.19, "electron_affinity": 0.1}, "gap": 6.09}}}, "r²SCAN+rVV10_structure": {"about": "Coordinations are Hoppe's effective ones, with their weighted bond lengths. An anion's charge is Bader's, with its hydrogens'. A face's anions are those down to 1.2 Å under its outer layer of cations.", "space_group_within_0.05_A": "P1", "its_cut_leaves_two_like_faces": false, "the_crystal": {"coordination": 6.8, "bond_A": 2.108, "bader_charge_e": 2.65, "anions": ["4 O on 3 cations at 2.08 Å, -1.32 e", "4 O on 4 cations at 2.15 Å, -1.33 e"]}, "layers_of_cations_from_the_top": {"coordination": [5.1, 6.2, 6.2, 6.4, 6.6, 6.5, 6.5, 4.8], "bond_A": [2.076, 2.086, 2.097, 2.098, 2.107, 2.087, 2.118, 2.027], "bader_charge_e": [2.6, 2.63, 2.66, 2.66, 2.65, 2.63, 2.63, 2.56]}, "spacings_between_them_A": [1.691, 1.972, 1.982, 1.932, 1.814, 1.8, 1.866], "their_changes_from_the_crystal's_percent": [-9.2, 5.8, 6.4, 3.7, -2.6, -3.4, 0.2], "each_face's_anions_and_any_foreign_ones_inside": {"top": ["1 O on 2 cations at 2.03 Å, -1.24 e", "3 O on 3 cations at 2.13 Å, -1.29 e"], "bottom": ["1 O on 2 cations at 2.01 Å, -1.31 e", "3 O on 3 cations at 2.13 Å, -1.31 e"]}, "cell_A": [[4.864, 0.0, 0.0], [0.0, 7.04, 0.0], [0.0, 0.0, 28.9]], "fractional_positions": {"O": "0.8682 0.9686 0.7574; 0.4661 0.4432 0.7357; 0.9477 0.5137 0.7272; 0.4415 0.9899 0.7160; 0.0191 0.1953 0.6809; 0.9412 0.8075 0.6646; 0.4565 0.7019 0.6619; 0.5105 0.2532 0.6549; 0.9664 0.4671 0.6192; 0.5342 0.9693 0.5961; 0.0484 0.0726 0.5915; 0.4989 0.5071 0.5834; 0.0519 0.7299 0.5551; 0.4695 0.2281 0.5302; 0.9491 0.3337 0.5244; 0.5229 0.7665 0.5187; 0.9366 0.9857 0.4855; 0.5291 0.4928 0.4635; 0.0578 0.6148 0.4623; 0.4410 0.0158 0.4569; 0.0082 0.2498 0.4151; 0.5053 0.2660 0.3975; 0.4344 0.7538 0.3931; 0.8965 0.8908 0.3908; 0.8902 0.5439 0.3727; 0.4060 0.4985 0.3318; 0.0995 0.1435 0.3284; 0.5635 0.0220 0.3272; 0.8505 0.4625 0.2876; 0.0224 0.8063 0.2869; 0.4942 0.7610 0.2612; 0.3144 0.2684 0.2426", "Hf": "0.7139 0.2110 0.7255; 0.7122 0.7505 0.7236; 0.2206 0.4632 0.6783; 0.2681 0.9885 0.6538; 0.7519 0.7157 0.6035; 0.7260 0.2549 0.5921; 0.2480 0.9781 0.5331; 0.2731 0.5146 0.5254; 0.7267 0.2304 0.4699; 0.7131 0.7712 0.4549; 0.2497 0.4973 0.4068; 0.2575 0.0219 0.3924; 0.7689 0.2920 0.3443; 0.7158 0.7372 0.3303; 0.2931 0.0168 0.2748; 0.2390 0.5260 0.2706"}}, "notes_on_the_results": {"doubts": ["By formal charges, the crystal's polarisation and any moved ions leave over 11 μC/cm² on each face. So its energy and stress include those of the field and the changed polarisation throughout it, and aren't its faces' own.", "Any faces with which it leaves its phase are passed over, so its faces needn't be those that it has at other thicknesses.", "No barrier towards the lower film was calculated, so this one may only rest on a shoulder on the way there."]}, "run_times": ["a crystal's r²SCAN+rVV10 relaxation in VASP, with steps from PET-MAD, 7 runs (12 atoms): 264 to 519 s each on 8 vCPUs (AMD EPYC).", "a search of the faces with the learned potential PET-MAD, 2 runs (48 atoms): 315 to 479 s each on 16 vCPUs (AMD EPYC).", "a film's r²SCAN+rVV10 relaxation in VASP, with steps from PET-MAD, 13 runs (48 atoms): 353 to 2,183 s each on 16 vCPUs (AMD EPYC, Intel Xeon).", "relaxations with the learned potential PET-MAD, 4 runs (48 atoms): 91 to 163 s each on 8 vCPUs (AMD EPYC, Intel Xeon).", "a film's single points in VASP, in r²SCAN+rVV10, r²SCAN, PBEsol and the LDA, with Bader's charges by critic2 (48 atoms): 449 s on 16 vCPUs (Intel Xeon).", "a film's one-shot HSE06 single point in VASP, after one in r²SCAN+rVV10 (48 atoms): 469 s on 16 vCPUs (Intel Xeon).", "a film's HSE06 single point in VASP, after one in r²SCAN+rVV10 (48 atoms): 4,432 s on 32 vCPUs (AMD EPYC).", "a crystal's single points in VASP, in r²SCAN+rVV10, r²SCAN, PBEsol and the LDA, with Bader's charges by critic2, 3 runs (12 atoms): 151 to 257 s each on 8 vCPUs (AMD EPYC).", "a crystal's one-shot HSE06 single point in VASP, after one in r²SCAN+rVV10, 4 runs (12 atoms): 124 to 227 s each on 8 vCPUs (AMD EPYC).", "a crystal's HSE06 single point in VASP, after one in r²SCAN+rVV10, 4 runs (12 atoms): 583 to 1,052 s each on 32 vCPUs (AMD EPYC).", "a crystal's r²SCAN+rVV10 relaxation in VASP, with steps from PET-MAD, 3 runs (12 to 24 atoms): 415 to 482 s each on 16 vCPUs (AMD EPYC).", "a crystal's single points in VASP, in r²SCAN+rVV10, r²SCAN, PBEsol and the LDA, with Bader's charges by critic2 (12 atoms): 176 s on 16 vCPUs (AMD EPYC)."]}